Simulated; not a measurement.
{"formula": "Co21Ga0.5Cr1.5B6", "space_group": "Fm-3m", "property": "random alloy", "of": {"alloy": "Co21(Ga1-xCrx)2B6", "x": 0.75}, "method": {"name": "r²SCAN on a special quasirandom cell of 116 atoms, at 0 K and without the entropy of mixing", "program": "The DFT code, and icet 4.0 for the arrangement", "known_error": "We have no test on such alloys, and in our tests on eight alloys of two metals, the mixing energy missed the measured or fitted one by 17 meV per atom on average, and by 48 in Cu–Au."}, "notes": ["In our tests two codes' mixing energies differed by up to 1.3 meV per atom, which here would be 0.10 eV in the interaction parameter.", "In our tests on metals, r²SCAN made strong magnets' moments 14% too large on average, and gave moments to many that have no magnetic order, which can also shift a mixing energy.", "The cell holds only 2 Ga atoms, so it is a rough stand-in for a random alloy.", "The distances are means over each shared site's 4 nearest atoms.", "r²SCAN puts the magnetic metals Cr, Fe and Co too low in energy beside many of their compounds, so one that has been made can seem unstable, most of all where that element is among its competing phases. In our tests, the formation energies of CoSb, Co₂P, Zr₂Co, HfCo₂, FeGe, FeSi and Cr₃Si lay about 0.1 to 0.2 eV per atom above measured ones, but those of Pt's alloys with Cr or Fe (CrPt₃, FePt, FePt₃ and Fe₃Pt) lay about as far below."], "values": {"mixing_energy_meV_per_atom": -1.9, "interaction_parameter_eV_per_shared_site": -0.146, "formation_energy_eV_per_atom": -0.088, "net_spin_moment_μB_per_atom": 0.84, "mean_sizes_of_spin_moments_in_atomic_spheres_μB": {"Co": 1.44, "Cr": 2.47, "B": 0.08}, "density_g_per_cm3": 8.38, "volume_Å3_per_atom": 9.67, "volume_above_vegards_law_percent": 0.0, "mean_nearest_neighbour_distances_Å": {"Co–Ga": 2.38, "Co–Cr": 2.35}}, "structure": {"cell": {"a": 10.391}, "sites": [["Co", "4a", 0, 0, 0], ["Co", "32f", 0.3812, 0.3812, 0.3812], ["Co", "48h", 0, 0.1705, 0.1705], [{"Ga": 0.25, "Cr": 0.75}, "8c", 0.25, 0.25, 0.25], ["B", "24e", 0.2764, 0, 0]], "relaxed_in": "r²SCAN", "starting_structure": "one between the relaxed Co21Ga2B6 and Cr2Co21B6, both begun in the structure of Co21Ga2B6, which is a calculated one from the Materials Project"}, "ground_state": {"method": "r²SCAN", "program": "dft", "energy_above_hull_meV_per_atom": 52}, "notes_on_the_results": {"notes": ["Among measured and predicted phases the hull is of Co, CoB (Pnma), CrB (I4_1/amd) and CoGa (Pm-3m), and lies 54 meV per atom below the end members in this structure, from which the mixing energy is taken.", "The mixing energy takes the end members on the cell's own k-points, and would be −1.9 meV per atom with them on their usual meshes. In our tests on small cells of metals, the k-points left errors of up to 4 meV per atom in the mixing energy.", "The cell's spins were started in the ferrimagnetic order that was found for Cr2Co21B6, but any on Ga as they lie in Co21Ga2B6. No other start was tried, so a lower state may exist, and a real alloy's spins may be disordered. The mixing energy is taken from each end member's own lowest state, which for Co21Ga2B6 is ferromagnetic.", "Of its spins, 6 of the 6 on Cr ended against the net moment, and none had turned over.", "The structure is the supercell's average, in Co21Ga2B6's symmetry, and the atoms lie up to 0.03 Å from its sites. A learned potential took the relaxation's first steps, and DFT finished it.", "The formation energy is relative to ferromagnetic fcc Co (lower in r²SCAN than its usual form), antiferromagnetic bcc Cr, α-Ga and α-rhombohedral B."]}, "run_times": {"this_property": ["r²SCAN single point, 9 runs: from 13 s (29 atoms, 3×3×3 k-mesh, spin-polarised) to 3.9 min (29 atoms, 6×6×6 k-mesh, spin-polarised, light settings) on 4 vCPUs, summing to 14 min.", "r²SCAN relaxation, 4 runs (29 atoms, 5×5×5 k-mesh, spin-polarised): from 15 s to 45 s (both of those: 7 steps) on 16 vCPUs (AMD EPYC), summing to 1.8 min.", "r²SCAN single point, with its SCF unconverged, 5 runs (29 atoms, 6×6×6 k-mesh, spin-polarised, light settings): 5.1 to 46 min each on 4 vCPUs, summing to 88 min.", "r²SCAN single point, with its SCF unconverged (29 atoms, 6×6×6 k-mesh, spin-polarised, light settings): 12 min on 16 vCPUs (AMD EPYC).", "r²SCAN single point, 2 runs (29 atoms, 6×6×6 k-mesh, spin-polarised, light settings): 2.9 to 3.2 min each on 16 vCPUs (AMD EPYC).", "r²SCAN single point, 2 runs (29 atoms, 6×6×6 k-mesh, spin-polarised, light settings): 2.9 to 4.5 min each on 32 vCPUs.", "r²SCAN single point, 2 runs (29 atoms, 6×6×6 k-mesh, spin-polarised, light settings): 2.0 to 6.6 min each on one H100 GPU.", "r²SCAN single point with band energies (29 atoms, 7×7×7 k-mesh, bands at 47 k-points, spin-polarised): 80 s on 4 vCPUs (AMD EPYC 9R45).", "The learned potential PET-OMat, first guess at the structure, which DFT may not use (29 atoms): 12 s on 4 vCPUs (AMD EPYC).", "r²SCAN single point, 3 runs (29 atoms): from 26 s (6×6×6 k-mesh, light settings) to 47 s (4×4×4 k-mesh, spin-polarised) on 4 vCPUs (Intel Xeon), summing to 99 s.", "r²SCAN single point, 90 runs (spin-polarised): from 8 s (29 atoms, 5×5×5 k-mesh, light settings) to 13 min (29 atoms, 6×6×6 k-mesh, light settings) on 16 vCPUs, summing to 2.6 h.", "r²SCAN single point (116 atoms, 100 k-points, spin-polarised): 29 min on 32 vCPUs (Intel Xeon).", "r²SCAN relaxation, 7 runs (spin-polarised): from 18 s (29 atoms, 5×5×5 k-mesh, 7 steps) to 28 min (116 atoms, 45 k-points, 5 steps) on 16 vCPUs, summing to 31 min.", "r²SCAN single point with band energies (29 atoms, 7×7×7 k-mesh, bands at 47 k-points, spin-polarised): 51 s on 16 vCPUs (Intel Xeon).", "The learned potential PET-OMat, relaxations of the shaken end members, with the choice of their supercell (116 atoms): 46 s on 4 vCPUs (AMD EPYC).", "icet and the learned potential PET-OMat, search for a special quasirandom structure, and its relaxation to start DFT from (116 atoms): 35 s on 4 vCPUs (AMD EPYC).", "Together these used 82 vCPU-hours and 8.6 min of an H100.", "Its runs, timed or not, include those on its pure end members."]}}